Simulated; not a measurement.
{"subject": "Diffusion of one Y adatom on Pd(100)", "series": ["Adatoms on Pd(100), in which the adatom changes", "Y adatoms on metals' fcc (100) faces, in which the substrate's metal changes"], "substrate": "The cell has Pd₈₀ and one adatom, in 10.96 × 10.96 Å at 90°, and is 23.2 Å high. It was cut from the fcc crystal (a = 3.875 Å in PBEsol), with close-packed rows along x, and its lowest 32 atoms are held. The clean slab was relaxed in each semilocal method, also from one random shake, which found nothing lower by over 0.02 eV. No other reconstruction was tried, whatever the real face does.", "method": {"PBEsol": "Plane-wave PAW in the DFT code, with a cutoff of 420 eV (the middle of a smooth one), 3 × 3 k-points centred on Γ, Gaussian smearing of 0.15 eV extrapolated to zero, and a dipole correction. Sites and saddles were run without spin, unless a test of each found a lower magnetic state. Each site and saddle is converged to 0.03 eV/Å on DFT's own forces, and each saddle's DFT curvature along its path is negative or nearly zero, unless a doubt says otherwise. Forces had an SCF tolerance of 1e-6 eV an atom, which is looser than the default. Each energy had the default, and the program's search for lower electronic states. In a magnetic slab that search keeps the order of the slab's moments.", "r²SCAN+rVV10": "Converged in the same way at its own lattice constant (+0.4%), with a cutoff of 450 eV. Its points began at PBEsol's, and it had no search of its own for other sites or paths.", "RPBE": "Converged in the same way at its own lattice constant (+2.7%), with a cutoff of 420 eV. Its points began at PBEsol's, and it had no search of its own for other sites or paths.", "search": "The learned potential PET-MAD-S v1.6.0, corrected to this case's 16 PBEsol points, proposed the structures. From 5 unlike places it found 1 site and traced 1 path between sites, and 2 exchanges with one surface atom, of which DFT followed the lowest if it came within about 0.6 eV of the hops. Every energy here is DFT's, but which sites a saddle joins, and the stability of each point in other directions, rest on that corrected potential.", "left_out": "The energies have no zero-point or thermal part, and no spin–orbit coupling. The cell is neutral, and the surface has no defects but those named."}, "known_errors": ["Against 87 measured barriers on flat faces, mostly of metals, r²SCAN+rVV10's median error is 26% (0.08 eV), more often too high than too low, which misses our mark of 20%. Between cases that share an adatom or a substrate and differ by over 0.1 eV, it has the right order in 169 of 186 pairs, with a mean error of 47% of the mean difference. The measurements have errors too, and those of different laboratories sometimes differ severalfold. On the 67 that all three have, the median errors are 25% in r²SCAN+rVV10, 26% in PBEsol and 19% in RPBE.", "Against 26 measured adsorption energies of metal atoms, nearly all on metals, r²SCAN+rVV10's median error is 26% (0.53 eV; always guessing the measured median gives 15%), and it binds too strongly in 21. That misses our mark of 10%.", "A harder search from other starts, begun on another potential, was made for 24 random cases of this sort. It changed none of 31 barriers by over 0.03 eV, and 2 more had a value in only one of the searches. Rearranged structures are only met by chance, and it met one over 0.1 eV below the usual search's lowest in 1 of those cases. In one its lowest site was 1.6 eV (20%) higher.", "In 15 random cases on flat metals, two more layers with a finer k-mesh and more vacuum changed barriers by a mean of 0.01 eV (2% of their mean size) and at most 0.03 eV, and adsorption energies by a mean of 0.04 eV (1% or less of their mean size) and at most 0.14 eV. In 1 case the larger cell gave no barrier. In one more the two cells' lowest sites were unlike structures, 2.8 eV apart.", "In 11 random cases on flat metals, a wider cell changed barriers by a mean of 0.01 eV (3% of their mean size) and at most 0.07 eV, and adsorption energies by a mean of 0.04 eV (1% of their mean size) and at most 0.11 eV. In one more the two cells' lowest sites were unlike structures, 1.1 eV apart."], "meanings": "An adsorption energy is from the clean slab and the free atom, and is negative where the atom binds. A barrier for hopping is the highest saddle on the lowest route that was found from the adatom's lowest site to a copy of it, less that site's energy. A structure counts as rearranged, and not as a site, if an atom of the slab has left its place, or if the adatom lies over 2 Å below where it would touch the slab from above (by covalent radii). In an exchange the adatom takes a surface atom's place, and that atom becomes the adatom. Its barrier also counts from the lowest site.", "doubts": ["Some of these results are doubtful; see the notes after them."], "energies_eV": {"barrier for hopping, in the easiest direction": {"PBEsol": 0.711, "r²SCAN+rVV10": 0.698, "RPBE": 0.66}, "barrier for exchange with a surface atom": {"PBEsol": 0.961, "r²SCAN+rVV10": 0.915, "RPBE": 0.71}, "adsorption energy": {"PBEsol": -7.54, "r²SCAN+rVV10": -7.249, "RPBE": -6.291}}, "agreement_between_methods": ["The barrier for hopping spans 0.051 eV among these 3 methods, or 7% of their mean size.", "The adsorption energy spans 1.249 eV among these 3 methods, or 18% of their mean size.", "Of the easiest hop and exchange, the easiest hop is lower in PBEsol, r²SCAN+rVV10 and RPBE.", "They agree on the sign of each energy that more than one of them gives."], "rates_per_second": {"about": "At 25, 100, 250 and 400 °C, for crossing one copy of that saddle from the site that its barrier counts from, by transition-state theory with no tunnelling or recrossing. Every method takes PBEsol's prefactors, which treat the adatom alone, on a held slab, as a quantum harmonic oscillator. The prefactors haven't been checked against measurements, and an error of 0.1 eV in a barrier changes a rate 49-fold at 25 °C and 5.6-fold at 400 °C.", "hopping, in the easiest direction": {"prefactor": "2.2e12, 2.2e12, 2.2e12, 2.2e12 (from vibrations of 3.0, 3.0 and 5.2 THz at the site, and 3.6 and 5.8 THz across the saddle)", "PBEsol": "2.1e0, 5.5e2, 3.1e5, 1.0e7", "r²SCAN+rVV10": "3.5e0, 8.2e2, 4.1e5, 1.3e7", "RPBE": "1.5e1, 2.7e3, 9.6e5, 2.5e7", "fastest_over_slowest": "7.3, 4.9, 3.1, 2.4"}, "exchange with a surface atom": {"prefactor": "2.2e12, 2.2e12, 2.2e12, 2.2e12 (assumed to be that for hopping in the easiest direction, so these rates may be tenfold off or more)", "PBEsol": "1.2e-4, 2.3e-1, 1.2e3, 1.4e5", "r²SCAN+rVV10": "7.5e-4, 9.6e-1, 3.4e3, 3.1e5", "RPBE": "2.2e0, 5.6e2, 3.2e5, 1.1e7", "fastest_over_slowest": "1.7e4, 2.5e3, 2.6e2, 76"}}, "routes_in_PBEsol": {"barrier for hopping, in the easiest direction": "Routes of this height span the whole plane. On the corrected potential one of them has 1 move, of 2.7 Å, and advances by (-2.7, 0.0) Å.", "barrier for exchange with a surface atom": "On the corrected potential the Pd atom that is pushed out ends 4.1 Å from where the adatom was."}, "sites_and_saddles_in_PBEsol": {"lowest site": {"place": "a fourfold hollow", "nearest_neighbours_A": "4 Pd at 2.61", "height_over_the_clean_slab's_outermost_atom_A": 1.75, "most_displaced_atom_of_the_slab": "Pd, by 0.09 Å", "adatom's_Bader_charge_e": 1.47, "adatom's_Hirshfeld_moment_muB": 0.0, "change_in_the_work_function_eV": -1.16, "atoms_around_the_adatom_A": "Y 0.00 0.00 0.00; Pd 1.41 1.41 -1.68; Pd 1.41 -1.42 -1.68; Pd -1.42 1.41 -1.68; Pd -1.42 -1.42 -1.67; Pd -0.01 0.00 -3.58"}, "saddle of the hop": {"energy_over_the_lowest_site_eV": 0.711, "place": "a bridge", "nearest_neighbours_A": "2 Pd at 2.41", "height_over_the_clean_slab's_outermost_atom_A": 1.82, "most_displaced_atom_of_the_slab": "Pd, by 0.17 Å", "adatom's_Bader_charge_e": 1.45, "adatom's_Hirshfeld_moment_muB": 0.0, "change_in_the_work_function_eV": -1.21, "adatom's_rough_share_of_the_motion_along_the_path": 0.93, "atoms_around_the_adatom_A": "Y 0.00 0.00 0.00; Pd 0.00 -1.53 -1.87; Pd 0.00 1.53 -1.87; Pd -2.71 -1.36 -1.74; Pd -2.71 1.37 -1.74; Pd 2.71 -1.36 -1.74; Pd 2.71 1.37 -1.74; Pd -1.38 0.00 -3.69; Pd 1.38 0.00 -3.69"}, "saddle of the exchange": {"energy_over_the_lowest_site_eV": 0.961, "nearest_neighbours_A": "1 Pd at 2.49, 2 Pd at 2.55, 1 Pd at 2.83", "height_over_the_clean_slab's_outermost_atom_A": 1.3, "most_displaced_atom_of_the_slab": "Pd, by 1.48 Å, with its neighbours 1 Y at 2.49, 2 Pd at 2.51 Å", "adatom's_Bader_charge_e": 1.5, "adatom's_Hirshfeld_moment_muB": 0.0, "change_in_the_work_function_eV": -0.73, "adatom's_rough_share_of_the_motion_along_the_path": 0.27, "atoms_around_the_adatom_A": "Y 0.00 0.00 0.00; Pd -1.74 -1.74 -0.38; Pd -1.04 1.94 -1.29; Pd 1.94 -1.04 -1.29; Pd 1.80 1.80 -1.23; Pd 0.39 0.39 -3.08; Pd -2.30 0.42 -3.11; Pd 0.42 -2.30 -3.11; Pd -3.88 -0.80 -1.29; Pd -0.80 -3.88 -1.29"}, "end of the exchange": {"nearest_neighbours_A": "1 Pd at 2.70, 2 Pd at 2.79, 2 Pd at 2.89, 1 Pd at 2.91, 2 Pd at 2.93, 1 Pd at 2.99", "height_over_the_clean_slab's_outermost_atom_A": 0.39, "most_displaced_atom_of_the_slab": "Pd, by 2.85 Å, with its neighbours 1 Pd at 2.58, 2 Pd at 2.67, 1 Y at 2.70 Å", "place": "in the place of the atom that it pushed out", "adatom's_Bader_charge_e": 1.65, "adatom's_Hirshfeld_moment_muB": 0.0, "change_in_the_work_function_eV": -0.4, "atoms_around_the_adatom_A": "Y 0.00 0.00 0.00; Pd -1.61 -1.61 1.44; Pd 2.76 -0.06 -0.38; Pd -0.06 2.76 -0.38; Pd -0.07 -2.87 -0.33; Pd -2.87 -0.07 -0.33; Pd 1.31 1.31 -2.25; Pd 1.29 -1.41 -2.23; Pd -1.41 1.29 -2.23; Pd -1.42 -1.42 -2.21; Pd 2.68 2.68 -0.37; Pd 2.67 -2.80 -0.36; Pd -2.80 2.67 -0.36; Pd -2.88 -2.88 -0.41; Pd -0.06 -0.06 -4.19"}}, "clean_surface": {"work_function_eV": {"PBEsol": 5.24, "r²SCAN+rVV10": 5.14, "RPBE": 4.89}, "top_layer's_d_band_centre_from_the_Fermi_level_eV": {"PBEsol": {"Pd": -1.73}}, "largest_Hirshfeld_moment_of_an_atom_muB": {"PBEsol": 0.0, "r²SCAN+rVV10": 0.47, "RPBE": 0.32}}, "free_atom": {"moment_muB": {"PBEsol": 1.0, "r²SCAN+rVV10": 1.0, "RPBE": 1.0}}, "notes_on_the_results": {"doubts": ["For the lowest site, saddle of the hop and saddle of the exchange, the program warned in RPBE that it couldn't confirm the electronic state as the lowest.", "The clean slab is magnetic in r²SCAN+rVV10 (up to 0.47 μB on an atom) and RPBE (up to 0.32 μB on an atom), but not in PBEsol. That magnetism may be an error of the functional, which its values then carry."]}, "run_times": ["r²SCAN+rVV10 relaxation of a bulk metal in the DFT code (1 atoms): 9 s on 8 vCPUs (AMD EPYC).", "r²SCAN+rVV10 relaxation of a clean slab (80 atoms): 1,175 s on 16 vCPUs (AMD EPYC).", "PBEsol relaxation of a bulk metal in the DFT code (1 atoms): 7 s on 8 vCPUs (AMD EPYC).", "PBEsol relaxation of a clean slab, 2 runs (80 atoms): 53 to 284 s each on 16 vCPUs (AMD EPYC).", "search for sites and paths on the learned potential PET-MAD-S v1.6.0 (81 atoms): 210 s on 8 vCPUs (AMD EPYC).", "PBEsol single points that steer the search in the DFT code, 3 runs (81 atoms): 16 to 21 s each on one H100.", "search for sites and paths on the learned potential PET-MAD-S v1.6.0, corrected to the DFT points so far, 2 runs (81 atoms): 251 to 296 s each on 8 vCPUs (AMD EPYC).", "PBEsol points that settle a minimum, and its search for lower states, in the DFT code, 2 runs (81 atoms): 38 to 43 s each on one H100.", "PBEsol points that settle a saddle, and its search for lower states, in the DFT code, 2 runs (81 atoms): 47 to 57 s each on one H100.", "PBEsol single point of a clean slab, with the search for lower states, in the DFT code (80 atoms): 264 s on 16 vCPUs (AMD EPYC).", "PBEsol states of a free atom in the DFT code (1 atoms): 35 s on 8 vCPUs (Intel Xeon).", "PBEsol single points for the adatom's vibrations in the DFT code, 2 runs (81 atoms): 24 to 35 s each on one H100.", "r²SCAN+rVV10 single point of a clean slab, with the search for lower states, in the DFT code (80 atoms): 378 s on 16 vCPUs (AMD EPYC).", "r²SCAN+rVV10 states of a free atom in the DFT code (1 atoms): 132 s on 8 vCPUs (Intel Xeon).", "r²SCAN+rVV10 points that settle a minimum, and its search for lower states, in the DFT code (81 atoms): 47 s on one H100.", "r²SCAN+rVV10 points that settle a saddle, and its search for lower states, in the DFT code, 2 runs (81 atoms): 54 s each on one H100.", "RPBE relaxation of a bulk metal in the DFT code (1 atoms): 12 s on 8 vCPUs (AMD EPYC).", "RPBE relaxation of a clean slab, 2 runs (80 atoms): 61 to 484 s each on 16 vCPUs (AMD EPYC).", "RPBE single point of a clean slab, with the search for lower states, in the DFT code (80 atoms): 442 s on 16 vCPUs (AMD EPYC).", "RPBE states of a free atom in the DFT code (1 atoms): 20 s on 8 vCPUs (AMD EPYC).", "RPBE points that settle a minimum, and its search for lower states, in the DFT code (81 atoms): 75 s on one H100.", "RPBE points that settle a saddle, and its search for lower states, in the DFT code, 2 runs (81 atoms): 67 to 72 s each on one H100."]}